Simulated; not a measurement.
{"formula": "TiRhP", "space_group": "P-62m", "property": "optical response and colour of a metal", "method": {"name": "r²SCAN", "program": "dft", "known_error": "In our tests on 21 metals, its reflectance near 633 nm missed the measured one by 4 percentage points in the median, but by 19 to 28 in copper, TiN and AuAl₂, and in an earlier test by 38 in VN."}, "notes": ["The spectrum is that of independent particles, without local fields or spin–orbit coupling. The free electrons' damping isn't calculated, but taken as 0.1 eV. The transitions between bands are smeared by 0.1 eV, and their lifetimes, which would smooth peaks and dips, are left out.", "A reflectance is a flat surface's at normal incidence, and the colour is that of its mirror reflection in daylight. They and ε are means over polarisations. The film is free-standing and has that mean ε, and the sunlight is AM1.5G. The sphere is far smaller than the wavelength, and a value for a range is a mean over photon energy.", "The lowest plasmon is taken as the first energy at which ε₁ rises through zero with an ε₂ under 2, or under 5 if that zero is sharp. The strongest peak of energy loss can lie far higher. Over 8 eV ε₁ often grazes zero, so the plasmon can be many eV wide, and another zero could have counted. Its energy hasn't been tested against measurement."], "caution": "The crystal's structure or ground state is in some doubt; see the notes after the results.", "values": {"unscreened_plasma_energy_of_free_electrons_eV": 1.84, "least_unscreened_plasma_energy_over_polarisations_eV": 1.68, "polarisation_of_plasmon_and_onset": "along c", "lowest_plasmon_eV": 21.84, "interband_onset_eV": null, "reflectance_percent": {"450 nm": 47, "550 nm": 49, "633 nm": 49, "650 nm": 51}, "permittivity_at_633_nm": {"ε1": 3.8, "ε2": 17}, "interband_ε2": {"0.5 eV": 58, "0.75 eV": 51, "1 eV": 34, "1.25 eV": 29, "1.5 eV": 34, "2 eV": 17, "3 eV": 16, "5 eV": 7.8}, "colour_CIELAB": {"L*": 75, "a*": -1, "b*": 1, "C*": 2}, "sunlight_absorbed_by_an_opaque_piece_percent": 45, "daylight_through_a_10_nm_film_percent": 23, "width_of_hyperbolic_range_eV": 0.0, "absorption_of_a_small_sphere_in_water_um2_per_um3": {"400 to 700 nm": 12, "700 to 1350 nm": 4.2}, "mean_interband_ε2_from_800_to_2500_nm": 40}, "structure": {"cell": {"a": 6.25, "c": 3.654}, "sites": [["Ti", "3f", 0.41, 0, 0], ["Rh", "3g", 0.7398, 0, 0.5], ["P", "1a", 0, 0, 0], ["P", "2d", "1/3", "2/3", 0.5]], "relaxed_in": "r²SCAN", "starting_structure": "a calculated one from the Open Quantum Materials Database"}, "ground_state": {"method": "r²SCAN", "program": "dft", "energy_above_hull_meV_per_atom": 55, "magnetic_order": "none"}, "notes_on_the_results": {"notes": ["The free electrons' plasma energy is 1.84 eV (1.7 across c and 2.1 along c). The plasmon is given for light polarised along c, where the crystal conducts best. That polarisation's ε₁ first rises through zero at 0.29 eV, but with an ε₂ of 45 that is too damped to count as a plasmon. The lowest zero that is sharp, or has little loss, is the plasmon at 21.84 eV.", "For light polarised along c, the ε₂ of the transitions between bands is already over 1 at 0.3 eV, the lowest energy that is looked at, so no onset is given. A clear window, in which it stays under 1 just above the plasmon, is looked for only where the plasmon lies under 5 eV.", "At 633 nm, by axis, ε is 7.4 + 18i across c and −3.2 + 17i along c. Depending on the polarisation, it reflects 47% across c and 55% along c, a contrast of 8 points.", "The absorption of a small sphere of it in water has no strong, clear peak between 0.5 and 5 eV, but rises to 59 μm² per μm³ by 5 eV. The sphere's plasmon needs ε₁ near −3.5 and a small ε₂.", "From 3.25 eV to 4.09 eV, ε₁ is negative for one polarisation and positive for another, and that is the widest of several such stretches. But to count as hyperbolic it has to be larger in size than ε₂ in both, and no such range is 0.05 eV wide. Within that stretch it comes nearest at 3.68 eV, where ε is −3.0 + 13i across c and 4.0 + 15i along c.", "The remaining notes are on the crystal's structure and ground state.", "The crystal lies 55 meV per atom above another structure of this formula, one built by analogy with a form of TiRhAs, in space group Pnma."]}, "run_times": {"this_property": ["r²SCAN single point with independent-particle optics (9 atoms, 588 k-points, 121 bands, k·p interpolation between the k-points): 1.8 min on 4 vCPUs (Intel Xeon)."]}}